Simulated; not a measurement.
{"subject": "Segregation of W to the coincidence interface of Mo(110) with TiN(001)", "series": ["Guests at the coincidence interface of Mo(110) with TiN(001), in which the guest changes", "W at the interfaces of Mo (bcc), in which the other material or the faces that meet changes"], "method": "Plane-wave PAW r²SCAN, at a cutoff of 510 eV, with no spin–orbit coupling, zero-point energy or entropy. The periodic cell has 150 sites and one guest for every 0.84 nm² of the interface, 8.2 Å from its images. Its size is fixed, and its second interface, whose atoms are held, is 13.4 Å away across the Mo. The learned potential PET-MAD proposed forms at the interface from 26 starts. r²SCAN relaxed 7 of those forms, mostly the likeliest to be lowest. The perfect crystal, in a cell of 128 sites, was searched likewise. The starts had the guest both on sites and in holes, and an atom that it replaces goes to the perfect crystal. A guest beside a vacancy wasn't tried, and a large one may lie lower there. Nor was it tried on the sites of the TiN or inside that, where it may lie lower. Relaxations ran to 0.015 eV/Å, looser than the program's default, on 5 k-points with a Gaussian smearing of 0.25 eV. Each energy is a single point on 30 k-points, at a smearing of 0.15 eV, with a search for lower electronic states, extrapolated to no smearing. In those the program solves a few k-points and interpolates to the rest, which isn't its default, and the search's trials take a coarser mesh. The other cells' meshes are about as dense. The other methods are such single points on r²SCAN's lowest structures, scaled to their own volume of Mo: PBEsol (480 eV, lengths × 0.9932) and RPBE (480 eV, lengths × 1.008). Neighbours are an element's atoms up to 1.25 times as far as its nearest. A segregation energy is a form's energy less that of the guest's lowest form in the perfect crystal, so a negative one means that the interface binds it. Whether the guest would dissolve or precipitate isn't tested.", "known_errors": "In our tests on 6 cases at interfaces, twice the area moved the lowest segregation energy by 0.04 eV on average (8% of the mean size, and at most 0.11 eV), and the change in the work of separation by 0.07 eV on average (8% of the mean size, and at most 0.18 eV). Harder searches on other potentials found a form over 0.05 eV lower, in the bulk or at the interface, in none of 20 random cases, and on the faces in 4 of 20. None of those tests had a compound wire or SiO2. ", "lab_check": "Too few measurements could be compared to pass or fail our segregation energies at interfaces. Against the only one, a loosely measured enthalpy at Al's interface with Al₂O₃, r²SCAN bound the guest too weakly, by 57% of the measured size.", "clean_interface": {"method": "r²SCAN", "surface_cells_of_wire_and_partner": [12, 10], "angle_between_their_shortest_lattice_vectors_deg": 26.2, "wire_strain_percent": 0, "partner_principal_strains_percent": [-1.9, -4.1], "wire_thickness_A": 13.4, "partner_thickness_A": 8.8, "wire_atoms_in_a_full_layer": 12, "wire_atoms_added_at_the_interface": -2, "wires_outer_layers": [{"atoms": 10, "spacing_from_the_partners_first_layer_A": 2.15}], "pairs_across_the_interface": {"Mo-N": {"shortest_A": 2.19, "within_2.7_A": {"pairs_per_nm2": 11.9, "mean_A": 2.21}}, "Mo-Ti": {"shortest_A": 2.7, "within_3.77_A": {"pairs_per_nm2": 47.5, "mean_A": 2.96}}}, "parted_face": "The faces keep the interface's own arrangement or number of atoms, so they aren't both perfect.", "work_of_adhesion_against_a_perfect_face_J_m2": 2.2, "work_of_parting_one_layer_within_the_wire_J_m2": 5.0, "found_by": "learned potentials' searches over translations and the number of the wire's atoms, with the lowest forms relaxed in r²SCAN. The orientation and termination were chosen, and the interface was kept sharp."}, "in_the_perfect_crystal": [{"form": "in place of Mo", "r²SCAN": {"site_without_the_guest": {"neighbours": "14 Mo at a mean 2.91 Å", "Voronoi_volume_A3": 15.6}, "guest_to_neighbours_A": {"Mo": [2.73, 2.73, 2.73, 2.73, 2.73, 2.73, 2.73, 2.73, 3.15, 3.15, 3.15, 3.15, 3.15, 3.15]}, "guest_Voronoi_volume_A3": 15.7, "largest_move_of_the_host_A": 0.0, "guest_Bader_charge_e": -0.18}}], "at_the_interface": [{"form": "in place of Mo, 3.3 Å from the plane", "such_places_per_nm2": 2.37, "r²SCAN": {"site_without_the_guest": {"neighbours": "14 Mo at a mean 2.93 Å", "Voronoi_volume_A3": 16.1}, "guest_to_neighbours_A": {"Mo": [2.72, 2.72, 2.72, 2.75, 2.75, 2.78, 2.79, 2.9, 3.0, 3.1, 3.16, 3.16, 3.17, 3.27]}, "guest_Voronoi_volume_A3": 16.2, "largest_move_of_the_host_A": 0.01, "guest_Bader_charge_e": -0.14, "segregation_energy_eV": 0.03}}, {"form": "in place of Mo, 3.3 Å from the plane", "such_places_per_nm2": 2.37, "r²SCAN": {"site_without_the_guest": {"neighbours": "13 Mo at a mean 2.89 Å", "Voronoi_volume_A3": 15.9}, "guest_to_neighbours_A": {"Mo": [2.59, 2.65, 2.68, 2.72, 2.74, 2.74, 2.79, 3.0, 3.1, 3.13, 3.13, 3.14, 3.15]}, "guest_Voronoi_volume_A3": 15.9, "largest_move_of_the_host_A": 0.02, "guest_Bader_charge_e": -0.17, "segregation_energy_eV": 0.04}}, {"form": "in place of Mo, 3.3 Å from the plane", "such_places_per_nm2": 2.37, "r²SCAN": {"site_without_the_guest": {"neighbours": "12 Mo at a mean 2.85 Å", "Voronoi_volume_A3": 15.7}, "guest_to_neighbours_A": {"Mo": [2.58, 2.69, 2.7, 2.71, 2.74, 2.74, 2.74, 2.77, 3.13, 3.13, 3.15, 3.16]}, "guest_Voronoi_volume_A3": 15.7, "largest_move_of_the_host_A": 0.02, "guest_Bader_charge_e": -0.22, "segregation_energy_eV": 0.05}}, {"form": "in place of Mo, 3.2 Å from the plane", "such_places_per_nm2": 2.37, "r²SCAN": {"site_without_the_guest": {"neighbours": "12 Mo at a mean 2.88 Å", "Voronoi_volume_A3": 16.6}, "guest_to_neighbours_A": {"Mo": [2.64, 2.71, 2.72, 2.73, 2.74, 2.76, 2.77, 2.79, 3.14, 3.16, 3.16, 3.26]}, "guest_Voronoi_volume_A3": 16.6, "largest_move_of_the_host_A": 0.03, "guest_Bader_charge_e": -0.09, "segregation_energy_eV": 0.06}}, {"form": "in place of Mo, 3.3 Å from the plane", "such_places_per_nm2": 2.37, "r²SCAN": {"site_without_the_guest": {"neighbours": "13 Mo at a mean 2.89 Å", "Voronoi_volume_A3": 15.9}, "guest_to_neighbours_A": {"Mo": [2.65, 2.7, 2.71, 2.71, 2.74, 2.74, 2.76, 2.76, 3.13, 3.14, 3.15, 3.17, 3.26]}, "guest_Voronoi_volume_A3": 15.9, "largest_move_of_the_host_A": 0.02, "guest_Bader_charge_e": -0.19, "segregation_energy_eV": 0.06}}, {"form": "in place of Mo, 3.3 Å from the plane (the tightest site)", "such_places_per_nm2": 2.37, "r²SCAN": {"site_without_the_guest": {"neighbours": "12 Mo at a mean 2.86 Å", "Voronoi_volume_A3": 15.7}, "guest_to_neighbours_A": {"Mo": [2.55, 2.65, 2.71, 2.71, 2.75, 2.75, 2.78, 2.84, 3.13, 3.13, 3.14, 3.15]}, "guest_Voronoi_volume_A3": 15.8, "largest_move_of_the_host_A": 0.02, "guest_Bader_charge_e": -0.22, "segregation_energy_eV": 0.06}}, {"form": "in place of Mo, 1.1 Å from the plane (the roomiest site)", "such_places_per_nm2": 2.37, "r²SCAN": {"site_without_the_guest": {"Voronoi_volume_A3": 17.2}, "guest_to_neighbours_A": {"N": [2.21], "Mo": [2.65, 2.78, 2.79, 2.9, 3.01, 3.01, 3.24], "Ti": [2.79, 2.9, 3.1, 3.11]}, "guest_Voronoi_volume_A3": 17.1, "largest_move_of_the_host_A": 0.03, "guest_Bader_charge_e": -0.09, "segregation_energy_eV": 0.25}}], "lowest_form": {"segregation_energy_eV": {"r²SCAN": 0.03, "PBEsol": 0.02, "RPBE": 0.02}, "agreement": "In r²SCAN, PBEsol and RPBE the value is within 0.05 eV of zero."}, "cohesion": {"method": "The cell is parted between its two materials by 13 Å of vacuum, with a dipole correction, and relaxed. The change in the work of separation is the guest's energy on the faces less that in its lowest form at the interface (Rice and Wang's measure), so a positive one strengthens it and a negative one embrittles it. This is ideal brittle parting, with no plasticity, and it matters only as far as the guest gathers there. r²SCAN relaxed 10 of the potential's forms on the faces. Some places that would also draw an added Mo atom out of the perfect crystal aren't counted for an added guest. The two materials stay joined at the cell's second interface.", "lab_check": "This sort missed its lab check, of the sign of a guest's effect on adhesion. With the guest in the lowest form that counted on either face, r²SCAN (in some cases r²SCAN+rVV10) had the right sign in 12 of 13 cases where it lowers a measured adhesion, and in 6 of 11 where it raises one (3 of 11 before we found values on oxides' faces unsound, and stopped counting them). With the guest kept on the wire's face those were 9 of 13 and 9 of 11. Most of the measurements are loose, and a bare face can be far more reactive than a real one.", "doubts": ["Some of these results are doubtful; see the notes after them."], "with_the_guest_on_the_face_of_the_wire": {"form": "in place of Mo, 2.3 Å beneath the outermost plane of the face of Mo", "r²SCAN": {"site_without_the_guest": {"neighbours": "13 Mo at a mean 2.87 Å", "Voronoi_volume_A3": 15.7}, "guest_to_neighbours_A": {"Mo": [2.64, 2.67, 2.7, 2.71, 2.72, 2.74, 2.77, 2.79, 2.97, 3.12, 3.14, 3.14, 3.16]}, "guest_Voronoi_volume_A3": 15.7, "largest_move_of_the_host_A": 0.01, "guest_Bader_charge_e": -0.11, "change_in_work_function_eV": 0.0, "segregation_energy_eV": 0.01}, "change_in_work_of_separation_eV_per_guest": {"r²SCAN": -0.01, "PBEsol": -0.01, "RPBE": -0.01}, "at_this_coverage": {"r²SCAN": {"J_m2": 0.0, "percent_of_the_clean_work": -0.1}}, "agreement": "In r²SCAN, PBEsol and RPBE the value is within 0.05 eV of zero."}, "with_the_guest_on_the_face_of_the_other_material": {"form": "added, 1.7 Å beyond the outermost plane of the face of TiN", "r²SCAN": {"guest_to_neighbours_A": {"N": [1.95], "Ti": [2.66, 2.67, 2.69, 2.72]}, "largest_move_of_the_host_A": 0.22, "guest_Bader_charge_e": -0.32, "change_in_work_function_eV": -0.05, "segregation_energy_eV": 5.38}, "change_in_work_of_separation_eV_per_guest": {"r²SCAN": 5.35, "PBEsol": 5.56, "RPBE": 5.21}, "at_this_coverage": {"r²SCAN": {"J_m2": 1.02, "percent_of_the_clean_work": 34.3}}, "agreement": "The methods agree on the sign. In r²SCAN, PBEsol and RPBE it raises the work of this parting, which isn't the easiest. They span 0.35 eV, or 6% of the largest."}, "notes_on_the_results": {"doubts": ["So its faces are metastable, and the value of a guest that disturbs them is unsure by up to about 1.6 eV."]}}, "structure": {"about": "The lowest form at the interface, relaxed in r²SCAN, in Å, from the guest outwards. The interface is normal to z.", "cell": [[8.186, 0.0, 0.0], [1.819, 10.29, 0.0], [0.0, 0.0, 22.202]], "atoms": "W 0.00 0.00 0.00; Mo -0.90 -1.26 -2.24; Mo 0.99 -2.54 -0.06; Mo -0.94 2.56 0.01; Mo 0.91 1.31 -2.24; Mo 2.75 0.06 -0.03; Mo -1.64 -0.14 2.24; Mo -2.79 0.02 -0.06; Mo 0.36 1.87 2.19; Mo 1.88 -0.61 2.25; Mo -1.81 -2.51 -0.01; Mo 1.82 -1.26 -2.26; Mo 1.80 2.60 -0.04; Mo -1.81 1.32 -2.26; Mo -0.18 -2.37 2.24; Ti 0.10 -0.24 4.37; Mo 0.00 -3.83 -2.26; Mo 3.63 -2.57 -0.03; Mo -3.63 -1.25 -2.26; Mo 0.00 0.03 -4.48; Mo 3.63 1.32 -2.26; Mo 0.01 3.89 -2.26; Mo 3.92 1.46 2.16; Mo -3.70 -1.90 2.25; N 0.07 1.85 4.36; N -1.94 -0.20 4.42; Mo -2.30 3.75 2.13; N 2.13 -0.24 4.43; N 0.13 -2.31 4.41; Ti -2.00 1.84 4.28; Ti 2.10 1.81 4.28; Mo 2.31 4.04 2.12; Mo 2.46 -3.97 2.16; Mo -0.87 -5.07 0.02; Mo -2.72 -3.82 -2.23; Mo 0.91 -2.54 -4.48; Mo 2.74 -3.83 -2.26; Mo -2.72 0.03 -4.48; Mo 2.73 0.03 -4.47; Mo -2.72 3.89 -2.24; Mo 2.73 3.89 -2.24; Mo 4.55 2.63 -0.03; Mo -0.90 2.60 -4.48; Ti -1.91 -2.27 4.37; Mo -2.17 -4.37 2.19; Ti 2.19 -2.29 4.35; Mo 1.83 -5.14 -0.03; Mo -1.81 -2.54 -4.48; Mo 1.81 2.61 -4.48; Ti 0.00 3.89 4.21; Ti -4.01 -0.22 4.35; Ti 0.18 -4.35 4.28; N -2.06 3.89 4.33; N 2.06 3.89 4.33; Mo -3.61 -5.11 -0.04; N 4.13 1.82 4.35; Mo 3.64 -2.55 -4.47; Mo -3.62 2.60 -4.46; N -3.95 -2.27 4.43; N -1.88 -4.36 4.36; N 0.09 -0.23 6.51; N 2.24 -4.33 4.35; Ti 0.05 1.85 6.46; Ti -1.95 -0.21 6.50; Mo -0.91 -5.11 -4.48; Ti 2.13 -0.23 6.52; Ti 0.13 -2.30 6.50; Mo 0.92 1.29 -6.72; Mo -0.91 -1.26 -6.74; N -2.00 1.84 6.44; Mo 1.81 -5.11 -4.46; Mo 1.79 -1.25 -6.68; N 2.10 1.83 6.47; Ti 4.10 3.89 4.26; Mo -1.79 1.32 -6.74; N -1.91 -2.29 6.51; Ti -3.91 -4.32 4.28; N 2.18 -2.28 6.51; N 0.00 3.89 6.40; N -4.00 -0.23 6.51; Mo -3.60 -1.26 -6.69; Mo -3.62 -5.12 -4.48; Mo 3.64 1.34 -6.66; Mo -0.02 -3.83 -6.74; N 0.19 -4.35 6.44; Ti -2.05 3.89 6.44; Ti 2.06 3.90 6.44; Mo 0.00 3.89 -6.77; Ti 4.14 1.83 6.46; Ti -3.95 -2.28 6.52; Ti -1.87 -4.36 6.46; Ti 2.24 -4.34 6.46; Mo 2.74 -3.85 -6.66; Mo 2.72 3.85 -6.68; Mo -2.73 -3.80 -6.72; Mo -2.72 3.93 -6.68; N 4.10 3.89 6.44; Ti 0.10 -0.22 8.69; N -3.91 -4.34 6.47; N 0.05 1.84 8.61; N -1.96 -0.23 8.66; N 2.14 -0.22 8.69; N 0.14 -2.28 8.66; Ti -2.01 1.84 8.62; Ti 2.11 1.84 8.67; Mo 0.01 -0.03 -9.13; Ti -1.91 -2.29 8.69; Mo 2.80 0.04 -8.77; Ti 2.19 -2.30 8.67; Mo 0.98 -2.55 -8.84; Mo -2.80 0.04 -8.84; Mo -0.93 2.61 -8.86; Ti 0.00 3.89 8.60; Mo 1.80 2.49 -9.02; Ti -4.01 -0.22 8.67; Mo -1.82 -2.48 -9.13; Ti 0.20 -4.35 8.62; N -2.05 3.89 8.60; N 2.05 3.89 8.60; N 4.14 1.84 8.64; Mo 3.58 -2.55 -8.77; N -3.96 -2.29 8.69; N -1.86 -4.35 8.61; Mo -3.58 2.68 -8.81; N 2.23 -4.35 8.64; Mo -0.88 -5.12 -8.86; Ti 4.10 3.89 8.64; Ti -3.92 -4.35 8.67; Mo 3.59 5.10 -8.81; N 0.08 -0.20 10.87; Ti 0.06 1.88 10.74; Mo -3.61 -5.00 -9.02; Ti -1.93 -0.20 10.79; N -1.99 1.83 10.67; Ti 0.12 -2.31 10.79; Ti 2.10 -0.26 10.85; N 2.07 1.88 10.83; N -1.90 -2.31 10.87; N 0.00 3.89 10.62; N 2.18 -2.29 10.87; N 0.18 -4.34 10.67; N -3.99 -0.22 10.87; Ti -2.08 3.83 10.79; Ti 2.08 3.95 10.79; Ti -3.91 -2.25 10.85; Ti -1.87 -4.39 10.74; Ti 4.11 1.78 10.89; Ti 2.27 -4.29 10.89; N 4.10 3.89 10.79; N -3.89 -4.39 10.83"}, "run_times": ["relaxations with the learned potential PET-MAD, which propose the guest's sites, 3 runs (128 to 150 atoms): 111 to 237 s each on 16 vCPUs (AMD EPYC, Intel Xeon).", "r²SCAN relaxation, 13 runs (128 to 150 atoms): 151 to 1,014 s each on 8 vCPUs (AMD EPYC, AMD EPYC 9755, Intel Xeon).", "r²SCAN single point, with a search for lower electronic states, in the DFT code, 3 runs (128 to 150 atoms): 31 to 75 s each on one H200.", "PBEsol stresses of the perfect crystal, for its lattice, in the DFT code (1 atoms): 5 s on 16 vCPUs (AMD EPYC).", "PBEsol single point, with a search for lower electronic states, in the DFT code, 3 runs (128 to 150 atoms): 269 to 504 s each on 16 vCPUs (AMD EPYC, Intel Xeon).", "RPBE stresses of the perfect crystal, for its lattice, in the DFT code (1 atoms): 4 s on 16 vCPUs (AMD EPYC).", "RPBE single point, with a search for lower electronic states, in the DFT code, 3 runs (128 to 150 atoms): 164 to 466 s each on 16 vCPUs (AMD EPYC, Intel Xeon).", "r²SCAN single point, with a search for lower electronic states, in the DFT code, 10 runs (150 to 151 atoms): 747 to 2,497 s each on 16 vCPUs (AMD EPYC, Intel Xeon).", "PBEsol single point, with a search for lower electronic states, in the DFT code, 2 runs (150 atoms): 24 to 35 s each on one H200.", "RPBE single point, with a search for lower electronic states, in the DFT code, 2 runs (150 atoms): 24 to 41 s each on one H200.", "r²SCAN relaxation (150 atoms): 21 s on one H200.", "r²SCAN relaxation, 14 runs (150 to 151 atoms): 342 to 1,502 s each on 16 vCPUs (AMD EPYC, Intel Xeon).", "r²SCAN single point, with a search for lower electronic states, in the DFT code, in which at least one calculation stopped for want of memory: 114 s on 16 vCPUs (AMD EPYC 9R45).", "r²SCAN single point, with a search for lower electronic states, in the DFT code (150 atoms): 87 s on one H100.", "PBEsol single point, with a search for lower electronic states, in the DFT code, 3 runs (150 to 151 atoms): 36 to 41 s each on one H100.", "RPBE single point, with a search for lower electronic states, in the DFT code, 3 runs (150 to 151 atoms): 39 to 51 s each on one H100."]}